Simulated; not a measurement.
{"formula": "Tl2Hg3S4", "space_group": "C2/c", "property": "relaxed structure and ground state", "method": {"name": "RPBE", "program": "dft", "in_general": "The crystal is relaxed with density functional theory in a plane-wave PAW code, using RPBE, a GGA functional, with spin. DFT starts from a learned potential's guess (PET-MAD or PET-OMat) where that lies near the starting structure, and from the starting structure too where the guess goes far. A few collinear magnetic orders are tried wherever a moment survives, and the relaxation keeps the starting symmetry unless such an order lowers it. All this is at 0 K, for perfectly ordered crystals, without zero-point energy, spin–orbit coupling, a Hubbard U or long-range dispersion forces.", "caveats": ["Spin–orbit coupling, which is left out, may narrow this gap. In our tests on 202 insulators with thallium, pooled over methods from PBE and r²SCAN to hybrids and G₀W₀, it took 0.15 eV off the gap in the median, and up to 1.0."]}, "structure": {"cell": {"a": 13.494, "b": 6.715, "c": 16.983, "beta": 112.36}, "sites": [["Tl", "8f", 0.2137, -0.0114, 0.1011], ["Hg", "4e", 0, 0.0127, 0.25], ["Hg", "8f", 0.0371, 0.4972, 0.6624], ["S", "8f", 0.0806, 0.232, 0.3901], ["S", "8f", 0.1497, 0.2295, 0.7321]], "relaxed_in": "RPBE", "starting_structure": "a measured one from the Crystallography Open Database", "before_relaxation": {"space_group": "C2/c", "cell": {"a": 11.493, "b": 6.695, "c": 12.937, "beta": 114.98}, "sites": [["Tl", "8f", 0.174, 0.0785, 0.0494], ["Hg", "4e", 0, 0.1252, 0.25], ["Hg", "8f", 0.0616, 0.3869, 0.6522], ["S", "8f", 0.0871, 0.3527, 0.4256], ["S", "8f", 0.1787, 0.1093, 0.7566]]}}, "values": {"volume_Å3_per_atom": 39.53, "density_g_per_cm3": 5.32, "formation_energy_eV_per_atom": -0.167, "band_gap_eV": 2.12, "least_direct_gap_eV": 2.21, "magnetic_order": "none"}, "measured": ["The calculation began from the structure of COD 4000817 (Johnsen et al., Chemistry of Materials, 2011, doi:10.1021/cm2019857)."], "notes_on_the_results": {"notes": ["Relaxed Tl₂Hg₃S₄: space group C2/c, 18 atoms in the primitive cell, 39.53 Å³ per atom, 5.32 g/cm³", "Neighbours: Tl has 4 S at 3.05 to 3.66 Å [TlS₄, with angles of 83 to 167°; 1 more S at 4.35 Å]. Hg1 has 4 S (2 at 2.65 and 2 at 2.70 Å) [HgS₄ tetrahedron, angles 106 to 113°]. Hg2 has 2 S at 2.36 Å (172° apart). S1 has 2 Hg at 2.36 and 2.65 Å (96° apart) and 2 Tl at 3.22 and 3.66 Å. S2 has 2 Hg at 2.36 and 2.70 Å (99° apart) and 2 Tl at 3.05 and 3.32 Å. The shortest Hg–Hg distance is 3.48 Å.", "The strongest bonds, judged by their lengths, form layers, and the shortest contact between those is Tl–S at 3.66 Å.", "DFT ends in this structure from a learned potential's guess, which lay near the starting structure.", "Formation energy: −0.167 eV per atom, from hcp Tl (space group P6_3/mmc), fcc Hg (space group Fm-3m, not its usual form) and orthorhombic S₈ (space group Fddd).", "Magnetism: no moments survive from a start with parallel spins.", "Band gap (RPBE): 2.12 eV, indirect, from a point near k = (0.7, 0.43, −0.47) to a point near k = (0, 0.09, 0). The least direct gap is 2.21 eV, at the zone-boundary point k = (0.5, 0.5, 0). Spin–orbit coupling, which is left out, may narrow this gap. In our tests on 202 insulators with thallium, pooled over methods from PBE and r²SCAN to hybrids and G₀W₀, it took 0.15 eV off the gap in the median, and up to 1.0. Here k is in the reciprocal axes of the conventional cell."]}, "run_times": {"this_calculation": ["RPBE single point (18 atoms, 24 k-points, spin-polarised): 11 s on 4 vCPUs (AMD EPYC).", "RPBE relaxation, 2 runs (18 atoms): 9 s (15 k-points, 2 steps) and 63 s (24 k-points, 14 steps) on 4 vCPUs (AMD EPYC).", "RPBE relaxation (18 atoms, 64 k-points, 2 steps): 13 s on 16 vCPUs (Intel Xeon).", "RPBE single point with band energies, 3 runs (18 atoms, 15 k-points): from 8 s (bands at 34 k-points) to 14 s (bands at 53 k-points) on 16 vCPUs, summing to 31 s.", "Together these used 17 vCPU-minutes."]}}